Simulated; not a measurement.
{"formula": "TaW4Mo3", "space_group": "Pmmm", "property": "electric field gradients and quadrupole couplings", "method": {"name": "r²SCAN", "program": "dft", "known_error": "In our tests on 74 crystals, 83 quadrupole couplings of various elements lay typically 10% from the measured ones, and within 25% four times in five, though small ones can be far off."}, "notes": ["Spin–orbit coupling is left out, which can move the gradients at and beside Ta and W. In our tests it moved some heavy elements' by next to nothing, and Bi's in Bi₂Se₃ by over half."], "caution": "Some of these results are doubtful; see the notes after them.", "values": {"sites": null}, "structure": {"cell": {"a": 3.174, "b": 4.489, "c": 8.992}, "sites": [["Ta", "1a", 0, 0, 0], ["W", "1f", 0.5, 0.5, 0], ["W", "1h", 0.5, 0.5, 0.5], ["W", "2s", 0.5, 0, 0.255], ["Mo", "1c", 0, 0, 0.5], ["Mo", "2r", 0, 0.5, 0.2519]], "relaxed_in": "r²SCAN", "starting_structure": "a calculated one from the Alexandria database"}, "ground_state": {"method": "r²SCAN", "program": "dft", "energy_above_hull_meV_per_atom": 28, "magnetic_order": "none"}, "notes_on_the_results": {"notes": ["The gradients are for atoms at rest. Vzz is the tensor's principal value of largest size, in 10²¹ V/m², and η its asymmetry. C_Q is the size of eQVzz/h, for ⁹⁵Mo, which has spin 5/2 and Q = −22 mb (Stone, IAEA, INDC(NDS)-0833, 2021). A site's number counts its element's sites in the structure's order. None is given as a value, since a gradient at Mo didn't settle.", "The gradient at Mo1 didn't settle, since its Vzz of about −0.20 changes by 0.08 on a coarser mesh of k-points.", "At Mo2, Vzz = +1.15 along a and η = 0.21, so ⁹⁵Mo has C_Q = 0.611 MHz and its highest NQR line at 0.182 MHz.", "By Löwdin's projections, Mo2's d orbitals hold 5.30 electrons, and dxy + dx²−y² − (dxz + dyz)/2 − dz² is 0.00, with z along the axis of Vzz. These counts move charge from anions to cations, so they compare only between sites with like neighbours, and to about 0.03 electron. A positive imbalance makes Vzz more positive, but uneven p orbitals, which aren't counted, often outweigh it.", "Vzz at other sites: Ta −4.82, W1 −2.83, W2 −1.70 (with η = 0.88, so of unsure sign), W3 −0.57. Vzz at W3 is unsure, since it changes much with the k-points.", "At another element's site that isn't called unsure, a coarser mesh of k-points may change the gradient by up to a quarter, or by 0.04 × 10²¹ V/m² where it is small."]}, "run_times": {"this_property": ["r²SCAN single point with electric field gradients, 2 runs (8 atoms): 10 s (1,400 k-points) and 21 s (3,080 k-points) on 16 vCPUs (AMD EPYC).", "r²SCAN single point (8 atoms, 704 k-points): 30 s on 4 vCPUs (AMD EPYC).", "Together these used 10 vCPU-minutes."]}}